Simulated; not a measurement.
{"formula": "Sr2CrO4", "space_group": "I4/mmm", "property": "Bader charges", "method": {"name": "r²SCAN+U (U = 1 eV on Cr), with Bader's analysis of the density", "program": "our DFT code", "known_error": "In our tests on over 100 crystals, our DFT code's and VASP's mean charges of an element differed by 0.01 e in the median, and by about 0.3 e at most, in perchlorates, where our DFT code's match a calculation with all the electrons."}, "notes": ["Sites are numbered by element in the order of the structure's list, and are given only where an element's atoms differ by 0.05 e or more.", "A Bader charge is not an oxidation state: in a salt it's usually smaller, and in an alloy it also counts how the atoms share the space.", "Our own script averages the atoms' charges, and gives any maximum of the density on a bond between two like atoms of a non-metal or metalloid to those atoms.", "The remaining notes are on the crystal's structure and ground state.", "A real form can lie above another if it is made at high pressure or temperature. DFT can also misrank two forms, as r²SCAN puts rutile above anatase, and hcp Co above bcc.", "r²SCAN+U can choose the wrong magnetic order, or give one to a crystal that really has none."], "structure": {"cell": {"a": 3.838, "c": 12.405}, "sites": [["Sr", "4e", 0, 0, 0.3574], ["Cr", "2a", 0, 0, 0], ["O", "4c", 0, 0.5, 0], ["O", "4e", 0, 0, 0.1553]], "relaxed_in": "r²SCAN+U (U = 1 eV on Cr)", "starting_structure": "a calculated one from the Materials Project"}, "values": {"mean_charges_e": {"Sr": 1.59, "Cr": 2.06, "O": -1.31}, "charges_of_unlike_sites_e": {"O1": -1.28, "O2": -1.34}, "mean_basin_volumes_Å3": {"Sr": 16.0, "Cr": 6.6, "O": 13.2}}, "ground_state": {"method": "r²SCAN+U", "program": "our DFT code", "energy_above_hull_meV_per_atom": 8, "magnetic_order": "antiferromagnetic"}, "notes_on_the_results": {"notes": ["The remaining notes are on the crystal's structure and ground state.", "The crystal lies 8 meV per atom above another structure of this formula, a measured one (COD 1539958) in space group Pna2_1.", "In our tests on oxides of tetravalent or pentavalent Cr, so narrow a gap in r²SCAN with a U was typically a quarter of HSE06's. So it may be several times too narrow, though the only one that we could set against measurement was too wide."]}, "run_times": {"this_property": ["Our DFT code, r²SCAN+U single point with Bader charges (14 atoms, 200 k-points, spin-polarised): 7 s on 16 vCPUs (AMD EPYC)."]}}